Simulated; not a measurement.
{"formula": "Cu2MgSiS4", "space_group": "Pmn2_1", "property": "core-level binding energy in X-ray photoemission", "of": {"line": "Mg 2p3/2"}, "method": {"name": "HSE06 without the valence electrons' spin–orbit coupling, with a core electron taken out of one atom in a supercell of 32 atoms, and the valence electrons relaxed (ΔSCF)", "program": "dft", "known_error": "In our tests without moments, this calculation in HSE06 missed 25 measured lines of B to Ti by 0.45 eV on average, mostly on the low side."}, "notes": ["The hole leaves the supercell charged. The DFT code adds 0.41 eV for its periodic images, with the electrons' permittivity of 5.8 to 6.2 that it gives in r²SCAN.", "Counted from the valence band's top, an energy tells as much of that top as of the atom's charge, and a spectrum that is counted from the Fermi level would lie higher.", "The energies are the calculation's own, with no measured line to set their scale. In the supercell, the DFT code's search for a lower state of the electrons was off. Satellites, vibrations and surfaces are left out.", "The remaining notes are on the crystal's structure and ground state.", "r²SCAN puts Cu's and Ag's filled d levels too high, so such a compound's gap is typically 0.6 to 1.1 eV too narrow, and can close."], "structure": {"cell": {"a": 7.543, "b": 6.406, "c": 6.17}, "sites": [["Cu", "4b", 0.2479, 0.1766, 0], ["Mg", "2a", 0, 0.3439, 0.4897], ["Si", "2a", 0, 0.678, 0.9919], ["S", "2a", 0, 0.3587, 0.889], ["S", "2a", 0, 0.6953, 0.3389], ["S", "4b", 0.2284, 0.8379, 0.8691]], "relaxed_in": "r²SCAN", "starting_structure": "a measured one from the Crystallography Open Database"}, "values": {"binding_energy_from_the_valence_band_top_eV": 49.97, "counted_from": "the valence band's top"}, "ground_state": {"method": "r²SCAN", "program": "dft", "energy_above_hull_meV_per_atom": 2, "magnetic_order": "none"}, "notes_on_the_results": {"notes": ["The same calculation in plain r²SCAN gives 52.00 eV. Part of that difference is the core's own, and alike in all of the element's crystals."]}, "run_times": {"this_property": ["HSE06 single point (16 atoms, 16 k-points): 16 s on 16 vCPUs (AMD EPYC).", "r²SCAN DFPT permittivity and Born charges with their ground state (16 atoms, 72 k-points, further k-points of its own for the field's response): 27 s on 16 vCPUs (AMD EPYC).", "pydefect, image-charge correction: 2 s on 4 vCPUs (AMD EPYC).", "HSE06 ΔSCF core-level binding energy from a ground state and a spin-polarised core-hole run (32 atoms, 2×2×2 k-mesh): 7.2 min on 16 vCPUs (AMD EPYC).", "r²SCAN single point (16 atoms, 16 k-points): 7 s on 4 vCPUs (AMD EPYC).", "r²SCAN ΔSCF core-level binding energy from a ground state and a spin-polarised core-hole run (32 atoms, 2×2×2 k-mesh): 25 s on 16 vCPUs (AMD EPYC).", "Together these used 2.2 vCPU-hours."]}}